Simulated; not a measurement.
{"formula": "Ba3Sn2O7", "space_group": "I4/mmm", "property": "vacancy", "of": {"defect": "O vacancy", "site": ["O", "2b", 0, 0, 0.5], "charge": 0}, "method": {"name": "r²SCAN supercell, relaxed in a fixed cell", "program": "dft", "known_error": "In 25 pure metals the vacancy's energy was 0.3 eV from the measured one on average and up to 1.1 eV off, and O's in twelve oxides 0.8 eV and up to 1.9; no alloy or metallic compound was checked, and of magnetic compounds only two oxides, whose O vacancies were 0.3 and 0.9 eV too high."}, "notes": ["It is in a supercell of 108 atoms that repeats every 12.4 Å.", "In the compound the chemical potential of O is at most its element's, and wherever it is lower, the vacancy costs less by as much.", "Only the neutral defect was calculated, though in a crystal with a gap a charged one may cost less.", "An element's sites are numbered in the order in which the structure lists them.", "The values leave out spin–orbit coupling.", "The remaining notes are on the crystal's structure and ground state.", "The gap in r²SCAN is typically 20 to 30% too narrow, by our tests."], "values": {"formation_energy_with_its_atom_put_in_its_element_eV": 4.49, "the_same_with_no_atom_moved_eV": 4.65, "element_as": "O₂ molecules", "change_of_net_moment_muB": 0.0}, "structure": {"cell": {"a": 4.148, "c": 21.564}, "sites": [["Ba", "2a", 0, 0, 0], ["Ba", "4e", 0, 0, 0.1853], ["Sn", "4e", 0, 0, 0.4038], ["O", "2b", 0, 0, 0.5], ["O", "4e", 0, 0, 0.3084], ["O", "8g", 0, 0.5, 0.0952]], "relaxed_in": "r²SCAN", "starting_structure": "a calculated one from the Open Quantum Materials Database"}, "ground_state": {"method": "r²SCAN", "program": "dft", "energy_above_hull_meV_per_atom": 0, "magnetic_order": "none"}, "notes_on_the_results": {"notes": ["Of the sites that DFT relaxed, the cheapest is O1.", "Relaxing moves the nearest atoms: 2 Sn by 0.11 Å inwards.", "The crystal's gap in r²SCAN is 2.62 eV, and the vacancy leaves 2.0 electrons in it, about 1.5 eV above the valence band.", "A learned potential (PET-OMat) gave DFT its first guesses, and found no other low minimum by pushing the atoms around this vacancy. Also relaxed: O3, 0.14 eV higher (its largest move is Sn's 0.10 Å and its highest filled level lies about 1.6 eV above the valence band); O2, 0.23 eV higher (its largest move is Sn's 0.17 Å and its highest filled level lies about 1.5 eV above the valence band)."]}, "run_times": {"this_property": ["The learned potential PET-OMat, relaxations of a supercell with a vacancy (107 atoms, 3 defect positions): 55 s on 16 vCPUs (AMD EPYC).", "r²SCAN relaxation in a fixed cell, 4 runs (9 k-points): from 69 s (108 atoms, 5 steps) to 5.9 min (107 atoms, 8 steps) on 4 vCPUs (Intel Xeon), summing to 11 min.", "r²SCAN single point, 2 runs (107 atoms, 9 k-points, spin-polarised): 4 to 6 s each on one H100 GPU.", "r²SCAN single point, 9 runs: from 7 s (12 atoms, 81 k-points) to 4.3 min (107 atoms, 16 k-points) on 4 vCPUs, summing to 15 min.", "r²SCAN single point, 2 runs (107 atoms): 43 s (16 k-points) and 75 s (9 k-points, spin-polarised) on 16 vCPUs (AMD EPYC).", "Together these used 2.5 vCPU-hours and 10 s of an H100.", "Its runs, timed or not, include those on the perfect crystal, but not any shared ones behind its element's energy."]}}